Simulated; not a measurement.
{"film": "amorphous InGaZnO₄", "defect": "an oxygen vacancy", "method": "Plane-wave PAW DFT in VASP 6.6.1, with the potentials In_d, Ga_d_GW, Zn, O and H, at 450 eV, in a periodic amorphous cell of about 72 metal atoms, made self-consistent at the one k-point (¼, ¼, ¼). Each run begins with a rough one in PBEsol, which in a charged cell gives a BRMIX warning, as it starts from neutral atoms. Every run is a single point at a structure that r²SCAN relaxed in our DFT code, in a cell that a learned potential had quenched. A defect's structure is a minimum from a search about one site. It needn't be the lowest there, nor its charge the stable one. The cell has one defect for about 100 O, and a uniform background cancels any charge. Its O are matched to the perfect film's by the least movement, which also names any vacant site, and a distance from the defect is from the nearest of that site and its H. r²SCAN and LAK are meta-GGAs, and HSE06 is a screened hybrid. A hyperfine coupling, as ESR or ENDOR sees it, is between the cell's one unpaired electron and a nucleus, with the atoms at rest, scalar relativity and no spin–orbit coupling. It has an isotropic (Fermi contact) part and a dipolar one, and its principal values include both. The core's polarisation is included for O, and left out for the metals. The nuclear g-factors are 5.586 for ¹H, −0.758 for ¹⁷O, 1.231 for ¹¹⁵In, 1.344 for ⁶⁹Ga and 0.350 for ⁶⁷Zn, from PySCF's table. An atom's spin is that within its own sphere, so the atoms' spins add up to less than one, and H's small sphere holds only about 37% of a neutral H atom's. The spread is the share of the atoms over which the spin lies, by the participation ratio of their spins' sizes. The pattern's standard deviation is that in field of all the ESR lines together, resolved splittings included, from the couplings of all the cell's In, Ga and H, taken as those isotopes, over all directions, at a g of 2 and in a much greater field. It isn't one line's width, and where one nucleus gives most of it, ESR may see separate lines. In, Ga and Zn count as bonded to O within 2.65, 2.35 and 2.5 Å, and to H within 2.45, 2.2 and 2.25, and H to O within 1.3.", "film's_making": "The film is modelled by 8 cubic, periodic and stoichiometric cells of 168 atoms, with no surface and no hydrogen of their own. A learned potential cooled each from a melt, at 10 K/ps from 1,900 to 700 K, at no pressure. r²SCAN relaxed the cells to zero pressure, though a cube keeps a shear stress of about 1 GPa, and aged them: it put a vacancy (neutral, and +2) or a proton at each O, or a hydride beside each metal atom, relaxed, undid that and relaxed again, and kept any form that was over 0.04 eV lower with no O–O or metal–metal bond. A wider search can still find lower ones. A sputtered or ALD film isn't made so, and its structure may differ.", "known_errors": "Such a form is almost never the stable one, and many sites have none. Of about 2,100, 99% lay over the mean of the two neighbouring charges in HSE06, and a neutral H atom by 1.7 to 3.2 eV. In eight small radicals in r²SCAN, each element's largest principal values were on average within 3% of those of PySCF with all electrons. In another, whose spin lies in a p orbital of O, r²SCAN's isotropic part there was 50% too large, and HSE06's 4%. At a Zn with spin in its d shell, the core's term that is left out can exceed the isotropic coupling. In six defects' cells in r²SCAN, four k-points moved the largest isotropic coupling by at most 3%, though in three the gap closed, so a larger cell, which wasn't tried, might not hold the electron so. LAK's and HSE06's values are at r²SCAN's structure, and would differ at their own. No second code has repeated a film.", "lab_check": "Against the largest principal values at ten nuclei, of interstitial Zn in ZnSe, H in CaF₂, muonium in MgO and the radicals ZnH, GaO and InO, HSE06's median miss was 5%, with eight within 30%, which passes our bars of 15% and three quarters. r²SCAN's was 5%, and LAK's 6%. But the only Ga and In among them, in GaO and InO, were 46 and 68% too small in HSE06, 30 and 44% in r²SCAN, and 10 and 12% in LAK. We found no measured coupling of a vacancy, or in a film.", "series": "Hyperfine couplings: oxygen vacancies in amorphous InGaZnO₄", "cell": {"name": "cell 1, site 97", "atoms_with_no_defect": "In24 Ga24 Zn24 O96", "side_Å": 12.93, "film's_density_g/cm³": 5.84}, "charge": "+1", "metals_about_the_vacant_site_in_the_perfect_film": "InGa2Zn", "atoms_within_4_Å_of_the_defect_or_described_below,_by_their_numbers_in_this_cell,_xyz_in_Å": "the vacant site: 0.00 0.00 0.00; Ga 32: -0.67 -0.66 1.75; In 6: -1.42 -0.85 -1.70; Ga 30: 2.13 -0.63 -1.12; O 104: 0.63 -1.21 -2.15; O 74: 2.55 0.64 0.22; Ga 45: 1.84 0.94 1.89; O 152: -2.01 0.75 1.91; Zn 66: -1.06 2.40 1.18; O 128: 1.94 -2.14 0.02; O 134: 0.80 -0.29 2.79; O 103: -1.05 -2.67 -0.64; O 90: 0.91 2.50 1.50; O 141: -3.20 -0.30 -0.77; O 142: -1.36 0.82 -2.96; O 146: -1.47 -2.20 2.28; Zn 57: 0.76 -3.32 -0.86; O 148: -1.98 2.98 -0.34; O 80: 2.57 0.67 -2.48; O 149: 0.98 3.25 -1.31; Ga 28: -3.64 -0.03 1.05; In 21: -3.21 1.61 3.67; In 12: 0.97 -0.85 4.98", "about_this_form": ["In r²SCAN this form's highest filled level lies over the conduction edge or within 0.6 eV of it, so in a larger cell the band may take its electrons.", "The perfect film here is a lower form of the cell, to which the search for this defect led."], "electrons": "one more than O²⁻, OH⁻, H⁻ and H₂ need", "spin's_spread": {"r²SCAN": 0.039, "LAK": 0.037, "HSE06": 0.032}, "atom_with_the_most_spin_in_its_sphere": {"r²SCAN": "Ga 32", "LAK": "Ga 32", "HSE06": "Ga 32"}, "nuclei,_which_are_any_H_and_the_atoms_with_the_most_spin_or_contact_density": [{"nucleus": "⁶⁹Ga of atom 32", "neighbours": "O at 1.81, 1.84 and 1.96 Å; nearest metal Ga at 2.98 Å", "from_the_defect_Å": 1.98, "in_the_perfect_film": "O at 1.80, 1.86, 1.91 and 1.92 Å; nearest metal Ga at 2.93 Å", "moved_from_there_Å": 1.21, "spin_in_s,_p_and_d": {"r²SCAN": "0.116 0.098 0.004", "LAK": "0.122 0.100 0.002", "HSE06": "0.123 0.102 0.007"}, "isotropic_coupling_MHz": {"r²SCAN": 2269, "LAK": 2422, "HSE06": 2379}, "principal_values_MHz": {"r²SCAN": [2206, 2208, 2395], "LAK": [2352, 2355, 2560], "HSE06": [2312, 2314, 2512]}}, {"nucleus": "¹⁷O of atom 152", "neighbours_(and_how_many_O_each_metal_has)": "Ga at 1.96 Å (3 O), Ga at 2.00 Å (5 O), Zn at 2.04 Å (4 O), In at 2.30 Å (5 O)", "from_the_defect_Å": 2.87, "in_the_perfect_film": "Ga at 1.87 Å (5 O), Zn at 1.95 Å (4 O), In at 2.11 Å (5 O)", "moved_from_there_Å": 0.09, "spin_in_s,_p_and_d": {"r²SCAN": "0.010 0.046 0.000", "LAK": "0.010 0.052 0.000", "HSE06": "0.011 0.045 0.000"}, "isotropic_coupling_MHz": {"r²SCAN": -96, "LAK": -96, "HSE06": -103}, "principal_values_MHz": {"r²SCAN": [-86, -87, -114], "LAK": [-87, -87, -115], "HSE06": [-93, -93, -122]}}, {"nucleus": "¹⁷O of atom 134", "neighbours_(and_how_many_O_each_metal_has)": "Ga at 1.84 Å (3 O), Ga at 1.84 Å (4 O), In at 2.27 Å (5 O)", "from_the_defect_Å": 2.92, "in_the_perfect_film": "Ga at 1.83 Å (4 O), Ga at 1.86 Å (4 O), In at 2.22 Å (5 O)", "moved_from_there_Å": 0.29, "spin_in_s,_p_and_d": {"r²SCAN": "0.007 0.047 0.000", "LAK": "0.007 0.051 0.000", "HSE06": "0.007 0.047 0.000"}, "isotropic_coupling_MHz": {"r²SCAN": -60.6, "LAK": -61.9, "HSE06": -63.0}, "principal_values_MHz": {"r²SCAN": [-50.3, -51.0, -80.4], "LAK": [-51.8, -52.3, -81.5], "HSE06": [-52.4, -53.2, -83.4]}}, {"nucleus": "¹¹⁵In of atom 21", "neighbours": "O at 2.09, 2.10, 2.11, 2.18 and 2.30 Å; nearest metal Ga at 2.99 Å", "from_the_defect_Å": 5.13, "in_the_perfect_film": "O at 2.10, 2.11, 2.15, 2.16 and 2.20 Å; nearest metal Ga at 3.01 Å", "moved_from_there_Å": 0.13, "spin_in_s,_p_and_d": {"r²SCAN": "0.006 0.003 0.002", "LAK": "0.005 0.004 0.002", "HSE06": "0.006 0.004 0.002"}, "isotropic_coupling_MHz": {"r²SCAN": 194, "LAK": 156, "HSE06": 168}, "principal_values_MHz": {"r²SCAN": [189, 190, 204], "LAK": [150, 151, 166], "HSE06": [163, 163, 179]}}, {"nucleus": "¹¹⁵In of atom 6", "neighbours": "O at 2.08, 2.10, 2.13, 2.14 and 2.25 Å; nearest metal In at 3.24 Å", "from_the_defect_Å": 2.37, "in_the_perfect_film": "O at 2.10, 2.13, 2.13, 2.23, 2.25 and 2.36 Å; nearest metal Ga at 3.24 Å", "moved_from_there_Å": 0.13, "spin_in_s,_p_and_d": {"r²SCAN": "0.003 0.004 0.004", "LAK": "0.002 0.003 0.005", "HSE06": "0.004 0.005 0.004"}, "isotropic_coupling_MHz": {"r²SCAN": 101, "LAK": 53, "HSE06": 114}, "principal_values_MHz": {"r²SCAN": [92, 93, 117], "LAK": [43, 45, 70], "HSE06": [104, 105, 133]}}, {"nucleus": "¹¹⁵In of atom 12", "neighbours": "O at 2.08, 2.11, 2.12, 2.19 and 2.27 Å; nearest metal Ga at 2.93 Å", "from_the_defect_Å": 5.14, "in_the_perfect_film": "O at 2.07, 2.11, 2.13, 2.21 and 2.22 Å; nearest metal Ga at 2.94 Å", "moved_from_there_Å": 0.05, "spin_in_s,_p_and_d": {"r²SCAN": "0.005 0.003 0.001", "LAK": "0.004 0.003 0.001", "HSE06": "0.004 0.003 0.001"}, "isotropic_coupling_MHz": {"r²SCAN": 140, "LAK": 114, "HSE06": 124}, "principal_values_MHz": {"r²SCAN": [136, 136, 148], "LAK": [110, 110, 123], "HSE06": [119, 120, 132]}}], "ESR_pattern's_standard_deviation_mT": {"whole": {"r²SCAN": 95.4, "LAK": 99.4, "HSE06": 98.7}, "without_the_nucleus_that_adds_most": {"r²SCAN": 29.6, "LAK": 22.5, "HSE06": 26.3}}, "run_times": ["r²SCAN single point with spin, and hyperfine couplings, in VASP (167 atoms): 2,548 s on 16 vCPUs (AMD EPYC).", "LAK single point with spin, and hyperfine couplings, in VASP (167 atoms): 1,841 s on 16 vCPUs (Intel Xeon).", "HSE06 single point with spin, and hyperfine couplings, in VASP (167 atoms): 4,187 s on 32 vCPUs (AMD EPYC)."]}